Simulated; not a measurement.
{"formula": "Cu4NiSi2S7", "space_group": "P1", "property": "magnetic ordering temperature, exchange couplings and magnons", "method": {"name": "r²SCAN fit to collinear orders' energies, with a classical Monte Carlo", "program": "The DFT code and UppASD 6.0.2", "known_error": "On insulators in our tests, it came within a quarter of the measured ordering temperature for 8 of 17, and was mostly too high."}, "notes": ["The couplings are from the energies of collinear orders, with the relaxed crystal held. 11 runs were made, in cells of up to 56 atoms. The k-meshes have 24 to 45 points.", "The Curie–Weiss temperature is much rougher than an ordering temperature, and can have the wrong sign where couplings compete.", "With the same couplings, quantum spins S would have mean-field and Curie–Weiss temperatures (S + 1)/S times as large as these classical ones.", "For Cr, Mn, Fe and Ni, r²SCAN's couplings are about 1.2 to 2.2 times too strong (judging by Alaei et al., arXiv:2504.15764). Classical spins order too low, which partly hides that in the temperature.", "The remaining notes are on the crystal's structure and ground state.", "r²SCAN can choose the wrong magnetic order, or give one to a crystal that really has none."], "caution": "Some of these results are doubtful; see the notes after them.", "structure": {"cell": {"a": 5.258, "b": 6.298, "c": 8.15, "alpha": 97.33, "beta": 91.13, "gamma": 114.22}, "sites": [["Cu", "1a", 0, 0, 0], ["Cu", "1a", 0.1305, 0.2939, 0.4272], ["Cu", "1a", 0.4181, 0.8529, 0.2954], ["Cu", "1a", 0.5775, 0.157, 0.7214], ["Ni", "1a", 0.3073, 0.6055, 0.8704], ["Si", "1a", 0.7185, 0.424, 0.1436], ["Si", "1a", 0.8826, 0.7227, 0.5755], ["S", "1a", 0.086, 0.7017, 0.0808], ["S", "1a", 0.2362, 0.0015, 0.507], ["S", "1a", 0.4004, 0.3009, 0.9424], ["S", "1a", 0.559, 0.5695, 0.3618], ["S", "1a", 0.6938, 0.8562, 0.7685], ["S", "1a", 0.8022, 0.1439, 0.2094], ["S", "1a", 0.9749, 0.4463, 0.6493]], "relaxed_in": "r²SCAN", "starting_structure": "a measured one from the Crystallography Open Database"}, "values": {"neel_temperature_K": null}, "ground_state": {"method": "r²SCAN", "program": "dft", "energy_above_hull_meV_per_atom": 4, "magnetic_order": "antiferromagnetic"}, "notes_on_the_results": {"notes": ["The fit is too poor for any of the figures below to be given as a value. Such a misfit comes from couplings of more than two spins, from orbitals that are filled differently in different orders, or from longer couplings than could be fitted.", "They are fitted to E = −Σ J e·e over pairs of unit vectors, so a positive J favours parallel spins. There are 4 couplings, out to 8.1 Å, which take in those of longer bonds. Of the couplings, 3 are too small to tell from none, and taken as none. The fit misses the energies by 1.2 meV per spin, where those energies span 8.3 meV per spin. The spins are Ni 2.0 μB, by the orders' net moments.", "The chief couplings in meV, each with the first atom's number of such neighbours and how their spins lie: Ni–Ni −3.14 (2 at 6.30 Å, opposed).", "All of one atom's couplings add up to: Ni +6.28 meV. In such a sum each counts as positive where it favours this order. In the model, parallel spins lie 6.3 meV per spin above this order, with the structure held.", "In the model this order is stable against every small turn, so no spiral, canting or other order lies lower.", "In a classical Monte Carlo (UppASD) it orders at 0.81 K, against 24 K in mean field. Its couplings of over a twentieth of the strongest join the spins only into chains. The Monte Carlo's figure then rests on what little holds the order together, and on the shape of the sample that was simulated, so it isn't given as a value. Whether and where the real crystal orders would also depend on quantum fluctuations and on the anisotropy, which is left out. The Curie–Weiss temperature is −24 K.", "Magnons, by UppASD's linear spin-wave theory without anisotropy: their band is 6.3 meV wide, and long waves travel at 6.0 km/s in the fastest direction. The long waves' speed in the slowest direction couldn't be settled.", "The remaining notes are on the crystal's structure and ground state.", "The crystal's relaxation began in space group C2 with 14 atoms in the primitive cell, and didn't keep that symmetry.", "Calculated moments can open a gap as narrow as this crystal's in one that is really a metal, as r²SCAN's do in TaSe₂, though a real gap may also be wider."]}, "run_times": {"this_property": ["r²SCAN single point, 11 runs (spin-polarised): from 30 s (28 atoms, 45 k-points) to 2.9 min (56 atoms, 3×3×3 k-mesh) on 16 vCPUs (AMD EPYC), summing to 23 min.", "UppASD, classical Heisenberg Monte Carlo temperature scan with the model's ground state and spin waves (2 spins and 2 couplings per cell, supercells of some thousands of spins): 28 s on 16 vCPUs (AMD EPYC).", "Together these used 6.2 vCPU-hours."]}}